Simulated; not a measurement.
{"formula": "Sr2RhPdBi4", "space_group": "Amm2", "property": "relaxed structure and formation energy", "method": {"name": "r²SCAN+rVV10", "program": "dft"}, "notes": ["A learned potential took the relaxation's first steps, and DFT finished it. No distortion of lower symmetry was looked for, except any that an order of spins or orbitals brings, so the crystal may be unstable against one.", "The values with spin–orbit coupling rest on a further run, with no atom moved. All the others leave it out. In our tests on four compounds of Pb, formation energies lay 0.12 eV per atom below measured enthalpies on average without the coupling, and 0.03 below with it.", "The hull is built from a list of measured and predicted phases of these elements, in the same method. Most of those were relaxed by a learned potential and then loosely by DFT, which in a few left the potential's cell as it was.", "In our tests the cohesive energies of 22 transition metals missed by 0.4 eV per atom on average, and a compound carries its elements' errors in proportion.", "Without spin–orbit coupling, which lowers free atoms of Tl, Pb, Bi and Po, the cohesive energy is too high.", "The states at the Fermi level are averaged over about 0.1 eV.", "A label such as Sr1 counts that element's sites, in the structure's order.", "Our list of phases has no other structure of this formula, so none was compared."], "values": {"formation_energy_eV_per_atom": -0.604, "energy_above_hull_meV_per_atom": 51, "cohesive_energy_eV_per_atom": 3.65, "band_gap_eV": 0.0, "states_at_fermi_level_per_eV_per_atom": 0.38, "unenhanced_sommerfeld_coefficient_mJ_per_K2_per_mol_of_atoms": 0.9, "density_g_per_cm3": 8.79, "volume_Å3_per_atom": 28.81, "magnetic_order": "none", "formation_energy_with_spin_orbit_eV_per_atom": -0.572, "band_gap_with_spin_orbit_eV": 0.0, "states_at_fermi_level_with_spin_orbit_per_eV_per_atom": 0.37, "dimensions_of_bonding": 3, "is_polar": true, "nearest_neighbours_Å": {"Rh–Bi": 2.62, "Pd–Bi": 2.66, "Sr–Bi": 3.57}, "neighbours": {"Sr1": "10 Bi at 3.58 to 3.86 Å and 4 Pd at 3.73 Å", "Sr2": "10 Bi at 3.57 to 3.74 Å and 4 Rh at 3.78 Å", "Rh": "5 Bi (1 at 2.62, 2 at 2.70 and 2 at 2.77 Å) and 4 Sr at 3.78 Å", "Pd": "5 Bi (1 at 2.66, 2 at 2.77 and 2 at 2.83 Å) and 4 Sr at 3.73 Å", "Bi1 and Bi4": "2 Rh at 2.70 to 2.77 Å, 2 Pd at 2.77 to 2.83 Å, 4 Bi at 3.47 Å and 4 Sr at 3.57 to 3.74 Å", "Bi2": "1 Rh at 2.62 Å, 2 Bi at 3.06 Å and 6 Sr (4 at 3.65 and 2 at 3.86 Å)", "Bi3": "1 Pd at 2.66 Å, 2 Bi at 3.06 Å and 6 Sr (4 at 3.70 and 2 at 3.74 Å)"}, "lowest_mixture_of_other_formulas": [{"formula": "RhBi2", "space_group": "P2_1/c", "share_of_atoms": 0.375, "formation_energy_eV_per_atom": -0.232, "structure_is_from": "the Materials Project"}, {"formula": "SrPdBi", "space_group": "Pnma", "share_of_atoms": 0.321, "formation_energy_eV_per_atom": -0.833, "structure_is_by_analogy": true}, {"formula": "Sr11Bi10", "space_group": "I4/mmm", "share_of_atoms": 0.25, "formation_energy_eV_per_atom": -1.06, "structure_is_from": "the Materials Project"}, {"formula": "Sr2Pd3Bi4", "space_group": "I4/mmm", "share_of_atoms": 0.054, "formation_energy_eV_per_atom": -0.66, "structure_is_by_analogy": true}], "energy_above_that_mixture_meV_per_atom": 51}, "structure": {"cell": {"a": 5.031, "b": 4.79, "c": 19.13}, "sites": [["Sr", "2a", 0, 0, 0], ["Sr", "2b", 0.5, 0, 0.2172], ["Rh", "2a", 0, 0, 0.7955], ["Pd", "2b", 0.5, 0, 0.4283], ["Bi", "2a", 0, 0, 0.3607], ["Bi", "2a", 0, 0, 0.6585], ["Bi", "2b", 0.5, 0, 0.5674], ["Bi", "2b", 0.5, 0, 0.8555]], "relaxed_in": "r²SCAN+rVV10", "before_relaxation": {"source": "a calculated one from the Open Quantum Materials Database", "space_group": "Amm2", "cell": {"a": 5.083, "b": 4.842, "c": 19.49}, "sites": [["Sr", "2a", 0, 0, 0], ["Sr", "2b", 0.5, 0, 0.2166], ["Rh", "2a", 0, 0, 0.7941], ["Pd", "2b", 0.5, 0, 0.4281], ["Bi", "2a", 0, 0, 0.3599], ["Bi", "2a", 0, 0, 0.6579], ["Bi", "2b", 0.5, 0, 0.5664], ["Bi", "2b", 0.5, 0, 0.8543]]}}, "notes_on_the_results": {"notes": ["The formation energy is relative to fcc Sr (ferromagnetic in r²SCAN+rVV10, unlike the real metal; the moments lower that metal by about 8 meV per Sr atom), fcc Rh, fcc Pd (ferromagnetic in r²SCAN+rVV10, unlike the real metal; the moments lower that metal by about 10 meV per Pd atom) and rhombohedral Bi.", "No lower state came from starting with parallel or opposed spins."], "on_the_method": {"known_error": "On compounds with a large volume per atom in our tests, it missed measured formation enthalpies by 0.06 eV per atom and volumes by 1.7% on average. Its competing phases and elements may have used any of our builds. Put on one zero, their energies agreed within 0.13 meV per atom in nine of ten, but about one magnetic run in fifty ended in another state."}}, "run_times": {"relaxation_and_ground_state": ["The learned potential PET-MAD, first guess at the structure, which DFT may not use (8 atoms): 11 s on 4 vCPUs (AMD EPYC).", "r²SCAN+rVV10 single point, 5 runs (8 atoms): from 17 s (160 k-points, light settings) to 21 s (48 k-points, spin-polarised) on 4 vCPUs (AMD EPYC), summing to 95 s.", "r²SCAN+rVV10 single point, 7 runs: from 11 s (8 atoms, 189 k-points, spin-polarised, light settings) to 28 s (16 atoms, 96 k-points, spin-polarised, light settings) on 16 vCPUs (AMD EPYC), summing to 2.2 min.", "r²SCAN+rVV10 relaxation (8 atoms, 160 k-points, 6 steps): 14 s on 16 vCPUs (AMD EPYC).", "r²SCAN+rVV10 single point with band energies (8 atoms, 216 k-points, bands at 202 k-points): 17 s on 16 vCPUs (AMD EPYC).", "r²SCAN+rVV10 single point with density of states (8 atoms, 72 k-points, 576-point k-mesh for the density of states): 14 s on 16 vCPUs (AMD EPYC).", "r²SCAN+rVV10+SOC single point with density of states (8 atoms, 72 k-points, 576-point k-mesh for the density of states): 37 s on 16 vCPUs (AMD EPYC).", "Together these used 65 vCPU-minutes."]}}